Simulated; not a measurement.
{"formula": "C20H26CuN4O8", "space_group": "P-1", "property": "effective masses", "method": {"name": "r²SCAN+rVV10 without spin–orbit coupling or phonons, as the bare bands' conductivity masses, averaged over each edge's carriers at 300 K", "program": "The DFT code and BoltzTraP2 26.3.1"}, "notes": ["A carrier's mass is the harmonic mean over directions.", "The distance to the next band is the least at one k-point, among the states within 0.1 eV of the edge.", "The moments are held in their order, which a real crystal may have lost at 300 K. Another order, even of nearly the same energy, can halve or double a heavy mass.", "Values are capped at 50 mₑ. A heavier mass is only rough, and the interpolation's noise can make it far too light.", "The remaining notes are on the crystal's structure and ground state.", "r²SCAN binds monovalent Cu in oxides too weakly against divalent Cu and the metal, by about 0.1 eV for each Cu atom in our test against measurement. So it makes Cu₂O unstable against CuO and Cu, though the real one is stable.", "Without a U, the gap in r²SCAN+rVV10 of a compound with moments on an open d shell can be several times too narrow.", "r²SCAN+rVV10 can choose the wrong magnetic order, or give one to a crystal that really has none."], "caution": "Some of these results are doubtful; see the notes after them.", "values": {"electron_mass_mₑ": "over 50", "electron_masses_by_direction_mₑ": {"at 7° from a": "over 50", "at 4° from b": "over 50", "normal to the ab plane": "over 50"}, "electron_density_of_states_mass_mₑ": 14, "effective_density_of_conduction_states_at_300_K_per_cm3": 1.4e+21, "distance_to_the_next_conduction_band_of_its_spin_eV": 1.03, "hole_mass_mₑ": 3.8, "hole_masses_by_direction_mₑ": {"along a": 1.3, "at 3° from the normal to the ac plane": "over 50", "normal to the ab plane": "over 50"}, "hole_density_of_states_mass_mₑ": 4.6, "effective_density_of_valence_states_at_300_K_per_cm3": 2.5e+20, "distance_to_the_next_valence_band_of_its_spin_eV": 0.06}, "structure": {"cell": {"a": 6.056, "b": 7.027, "c": 13.034, "alpha": 89.88, "beta": 104.76, "gamma": 100.8}, "sites": [["N", "2i", 0.0201, 0.7588, 0.4639], ["N", "2i", 0.1995, 0.2237, 0.9662], ["H", "2i", 0.0656, 0.3662, 0.0451], ["H", "2i", 0.2139, 0.3092, 0.6861], ["H", "2i", 0.1248, 0.6782, 0.6163], ["H", "2i", 0.0873, 0.0595, 0.6585], ["H", "2i", 0.2082, 0.0378, 0.2644], ["H", "2i", 0.2347, 0.5726, 0.819], ["H", "2i", 0.306, 0.172, 0.5969], ["H", "2i", 0.233, 0.6712, 0.3763], ["H", "2i", 0.3292, 0.9096, 0.4355], ["H", "2i", 0.3106, 0.7639, 0.1777], ["H", "2i", 0.3285, 0.355, 0.3214], ["H", "2i", 0.3587, 0.7047, 0.5151], ["H", "2i", 0.4764, 0.3671, 0.9166], ["Cu", "1a", 0, 0, 0], ["C", "2i", 0.0237, 0.2837, 0.4427], ["C", "2i", 0.1569, 0.1922, 0.6246], ["C", "2i", 0.2484, 0.7612, 0.4471], ["C", "2i", 0.2777, 0.869, 0.8714], ["C", "2i", 0.3341, 0.7178, 0.8189], ["C", "2i", 0.3529, 0.0608, 0.2284], ["C", "2i", 0.3637, 0.2277, 0.9191], ["C", "2i", 0.4077, 0.0611, 0.8711], ["C", "2i", 0.409, 0.9104, 0.1788], ["C", "2i", 0.484, 0.2489, 0.2298], ["O", "2i", 0.1094, 0.8288, 0.9186], ["O", "2i", 0.1859, 0.4029, 0.0057], ["O", "2i", 0.2112, 0.2794, 0.4217], ["O", "2i", 0.4382, 0.4014, 0.2778]], "relaxed_in": "r²SCAN+rVV10", "starting_structure": "a measured one from the Crystallography Open Database"}, "ground_state": {"method": "r²SCAN+rVV10", "program": "dft", "energy_above_hull_meV_per_atom": 241, "magnetic_order": "antiferromagnetic"}, "notes_on_the_results": {"notes": ["Electrons: 230 mₑ at 7° from a, 1000 at 4° from b and over 100000 normal to the ab plane, with a harmonic mean of 570. Their density-of-states mass, with all bands and valleys, is 14.3 mₑ. At the edge's own wavevector, the next band of its spin lies 1.16 eV higher. Among the states within 0.1 eV of the edge, that vertical distance falls to about 1.03 eV.", "Holes: 1.27 mₑ along a, 170 at 3° from the normal to the ac plane and 870 normal to the ab plane, with a harmonic mean of 3.78. Their density-of-states mass, with all bands and valleys, is 4.62 mₑ. At the edge's own wavevector, the next band of its spin lies 0.11 eV lower. Among the states within 0.1 eV of the edge, that vertical distance falls to about 0.06 eV.", "The gap of these bands, 1.65 eV, is well under HSE06's, 3.24, but HSE06 can overstate the gaps of such compounds, so either may be the nearer.", "The magnetic cell is twice as large as the crystal's primitive cell. That folds the bands, so the next band can be the same one, brought from another wavevector.", "The remaining notes are on the crystal's structure and ground state.", "The crystal's relaxation moved far from the starting structure.", "Its volume ends 8% smaller than in the measured structure from which it began. The calculation leaves out thermal and zero-point expansion."], "on_the_method": {"known_error": "We have no test on magnets or on crystals of molecules or on bands as narrow as its electrons' and holes', whose masses depend strongly on the functional, and whose real carriers often hop as small polarons."}}, "run_times": {"this_property": ["r²SCAN+rVV10 single point with band energies, 6 runs (118 atoms, 48 k-points, spin-polarised): from 48 s (bands at 1 k-point) to 7.8 min (bands at 320 k-points) on 16 vCPUs, summing to 25 min.", "BoltzTraP2, band interpolation and Boltzmann transport (118 atoms, 12 bands, 282 irreducible k-points): 4 s on 4 vCPUs (AMD EPYC).", "Together these used 6.6 vCPU-hours."]}}